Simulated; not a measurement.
{"formula": "Sr2NiIr3As4", "space_group": "P-4m2", "property": "Mössbauer parameters", "of": {"nucleus": "193Ir"}, "method": {"name": "r²SCAN", "program": "dft", "known_error": "These runs use's own PAW data, which differ from the ground state's."}, "notes": ["Spin–orbit coupling is left out, which can move the gradients at and beside Ir. In our tests it moved some heavy elements' by next to nothing, and Bi's in Bi₂Se₃ by over half."], "caution": "Some of these results are doubtful; see the notes after them.", "values": {"sites": {"Ir1": {"isomer_shift_mm_per_s": -0.56, "quadrupole_splitting_mm_per_s": -0.17}, "Ir2": {"isomer_shift_mm_per_s": 0.23, "quadrupole_splitting_mm_per_s": -0.75, "Vzz_1e21_V_per_m2": -4.84, "asymmetry": 0.11, "Vzz_axis": "along c (towards a neighbouring As)"}}, "mean_isomer_shift_mm_per_s": -0.04}, "structure": {"cell": {"a": 4.374, "c": 9.755}, "sites": [["Sr", "2g", 0, 0.5, 0.2533], ["Ni", "1a", 0, 0, 0], ["Ir", "1b", 0.5, 0.5, 0], ["Ir", "2g", 0, 0.5, 0.6167], ["As", "1c", 0.5, 0.5, 0.5], ["As", "1d", 0, 0, 0.5], ["As", "2g", 0, 0.5, 0.8738]], "relaxed_in": "r²SCAN", "starting_structure": "a calculated one from the Alexandria database"}, "ground_state": {"method": "r²SCAN", "program": "dft", "energy_above_hull_meV_per_atom": 81, "magnetic_order": "none"}, "notes_on_the_results": {"notes": ["The parameters are for atoms at rest. Velocities are for the γ ray of 73 keV. The splitting has the sign of eQVzz, for the ground level's tabulated quadrupole moment Q of +751 mb (Stone, IAEA, INDC(NDS)-0833, 2021). A site's number counts its element's sites in the structure's order.", "At Ir1, a coarser mesh of k-points changes the quadrupole splitting by 0.06 mm/s.", "So its gradient, in 10²¹ V/m², isn't given as a value: Vzz = −1.10 along c and η = 0.", "By Löwdin's projections in the DFT code, Ir1's d orbitals hold 8.16 electrons, and dxy + dx²−y² − (dxz + dyz)/2 − dz² is −0.23, with z along the axis of Vzz; Ir2's d orbitals hold 8.10 electrons, and dxy + dx²−y² − (dxz + dyz)/2 − dz² is −0.18, with z along the axis of Vzz. These counts move charge from anions to cations, so they compare only between sites with like neighbours, and to about 0.03 electron. A positive imbalance makes Vzz more positive, but uneven p orbitals, which aren't counted, often outweigh it.", "The isomer shift is against Ir metal, from the density at the nucleus by a straight line that is fitted to the measured shifts of 7 sites. So few sites make the known error itself unsure, and five of them are complex ions, which we calculated in salts of our own choice."]}, "run_times": {"this_property": ["r²SCAN single point with electric field gradients (10 atoms, 2,028 k-points): 4.0 min on 4 vCPUs (Intel Xeon).", "r²SCAN single point with electric field gradients on a coarser k-mesh as a check (10 atoms, 1,024 k-points): 2.4 min on 4 vCPUs (Intel Xeon).", "r²SCAN single point (10 atoms, 486 k-points): 34 s on 4 vCPUs (AMD EPYC).", "Together these used 28 vCPU-minutes."]}}